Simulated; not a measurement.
{"formula": "RuCu2Zn8", "space_group": "C2/m", "property": "plasma frequency and Fermi velocity", "method": {"name": "r²SCAN", "program": "The DFT code and BoltzTraP2 26.3.1", "known_error": "In our tests on 28 metals, its plasma frequencies missed the measured ones by 13% in the median and were mostly too high, most of all in the magnets Fe and FeSn, at 1.7 and 2.6 times the measured."}, "notes": ["BoltzTraP2 interpolated the bands from 2974 irreducible k-points. The sums over the Fermi surface are at 300 K, without spin–orbit coupling. The plasma frequency is Drude's, unscreened. All electrons are taken to have one mean free path λ, which isn't calculated. Correlations that make electrons heavier are left out.", "These are the figures of the magnetic order that is given, and can change much with that order."], "caution": "The crystal's structure or ground state is in some doubt; see the notes after the results.", "structure": {"cell": {"a": 13.799, "b": 3.638, "c": 6.088, "beta": 107.54}, "sites": [["Ru", "2a", 0, 0, 0], ["Cu", "4i", 0.2697, 0, 0.3592], ["Zn", "4i", 0.0972, 0, 0.4572], ["Zn", "4i", 0.1813, 0, 0.9079], ["Zn", "4i", 0.3612, 0, 0.8149], ["Zn", "4i", 0.4547, 0, 0.2716]], "relaxed_in": "r²SCAN", "starting_structure": "a calculated one from the Alexandria database"}, "values": {"plasma_frequency_eV": 4.89, "rms_fermi_velocity_1e5_m_per_s": 6.85, "resistivity_times_mean_free_path_1e-16_ohm_m2": 15.0, "lowest_plasma_frequency_eV": 4.04, "highest_plasma_frequency_eV": 5.44, "resistivity_times_mean_free_path_along_best_axis_1e-16_ohm_m2": 12.2, "resistivity_times_mean_free_path_along_worst_axis_1e-16_ohm_m2": 20.4, "spin_polarisation_of_current_percent": 21}, "ground_state": {"method": "r²SCAN", "program": "dft", "energy_above_hull_meV_per_atom": 55, "magnetic_order": "ferromagnetic", "kind_of_order_is_decided_in_this_method": false}, "notes_on_the_results": {"notes": ["The plasma frequency is 5.44 eV at 29° from the normal to the ab plane, 5.08 along b and 4.04 at 8° from [10−1], with a root mean square of 4.89.", "The resistivity times λ is 12.2 × 10⁻¹⁶ Ω m² at 30° from the normal to the ab plane, 14.6 along b and 20.4 at 10° from [10−1], with a harmonic mean of 15.0.", "The mean plasma frequency is 3.80 eV for the majority spin and 3.08 eV for the minority spin, which add in squares. In these sums the two spins have 0.14 and 0.12 states per eV and atom, with root-mean-square velocities of 7.21 and 6.38 × 10⁵ m/s. With one relaxation time, the current's spin polarisation is 21%, in favour of the majority spin.", "The remaining notes are on the crystal's structure and ground state.", "Started from a learned potential's guess instead, DFT relaxes the crystal into another form, with space group Immm and 13.60 Å³ per atom, which is 5 meV per atom lower.", "The magnetic order is undecided, since the lowest states are too close to rank with confidence. DFT often gives a metal weak moments that the real one lacks, so this one's may not be real.", "The ground state leaves out spin–orbit coupling, which is strong on Ru, and can change or remove the moments, and with them the order and any gap."]}, "run_times": {"this_property": ["r²SCAN single point with band energies, 11 runs (11 atoms, 768 k-points, spin-polarised): from 33 s (bands at 153 k-points) to 58 s (bands at 744 k-points) on 16 vCPUs, summing to 8.3 min.", "BoltzTraP2, band interpolation and Boltzmann transport, 4 runs (11 atoms, 11 bands): from 18 s (153 irreducible k-points) to 70 s (2,974 irreducible k-points) on 4 vCPUs (AMD EPYC), summing to 2.1 min.", "Together these used 2.4 vCPU-hours."]}}